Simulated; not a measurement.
{"formula": "TiS", "space_group": "P-6m2", "property": "surface energy and work function", "of": {"face": "(1 0 -1 1)", "terminations": ["S, with Ti at 0.35 Å beneath it as cut", "Ti, with S at 0.35 Å beneath it as cut"]}, "method": {"name": "r²SCAN on a slab", "program": "dft", "known_error": "In our r²SCAN tests, work functions were 0.2 eV too low on average and up to 0.7 (37 faces of 16 crystals), and five elements' mean surface energies within 21% of measurement; compounds' are untested."}, "notes": ["The surface stress is rough: in our test on one face of a metal, it went from 0.8 to 1.9 N/m with the mesh and the thickness.", "The slab's two sides differ, so its energy and stress are their means, and any pair of numbers is in the order of the terminations.", "The slab is bare and stoichiometric. A learned potential (PET-OMat) chose its cut and starting positions, from which r²SCAN relaxed it, with its middle held. A reconstruction may have been missed, and no other thickness was tried."], "values": {"mean_surface_energy_J_per_m2": 1.57, "work_function_eV": [3.89, 2.88], "mean_tensile_surface_stress_averaged_over_directions_N_per_m": 1.7, "outer_atoms_move_out_from_slab_middle_A": [{"S": 0.07}, {"Ti": -0.18}]}, "structure": {"cell": {"a": 3.266, "c": 3.212}, "sites": [["Ti", "1a", 0, 0, 0], ["S", "1d", "1/3", "2/3", 0.5]], "relaxed_in": "r²SCAN", "starting_structure": "a calculated one from the Materials Project", "slab": {"atoms": 14, "thickness_A": 14.9, "surface_cell": {"a": 3.27, "b": 4.58, "gamma": 69.1}}}, "ground_state": {"method": "r²SCAN", "program": "dft", "energy_above_hull_meV_per_atom": 0, "magnetic_order": "none"}, "notes_on_the_results": {"notes": ["The cut breaks 21.5 Ti–S (2.48 Å) and 21.5 Ti–Ti (3.21 to 3.27 Å) bonds per nm², for the two new faces together."]}, "run_times": {"this_property": ["The learned potential PET-OMat, screening and relaxations of candidate slabs, 3 runs (at most 112 atoms): from 18 s (1 face) to 68 s (12 faces) on 16 vCPUs, summing to 1.8 min.", "r²SCAN relaxation in a fixed cell, 3 runs (cell with vacuum): from 45 s (10 atoms, 144 k-points, 5 steps) to 99 s (20 atoms, 84 k-points, 4 steps) on 16 vCPUs (AMD EPYC), summing to 4.0 min.", "r²SCAN single point, 2 runs (cell with vacuum): 27 s (14 atoms, 289 k-points) and 35 s (20 atoms, 170 k-points) on 16 vCPUs (AMD EPYC).", "r²SCAN single point, 4 runs: from 13 s (2 atoms, 6,647 k-points) to 69 s (10 atoms, 289 k-points, cell with vacuum) on 4 vCPUs, summing to 2.5 min.", "Together these used 2.0 vCPU-hours.", "These runs were for 3 cuts of its faces together."]}}